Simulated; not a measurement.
{"property": "capture of carriers at a defect's level", "host": "silicon", "formula": "Si", "space_group": "Fd-3m", "defect": "an interstitial Sc", "symbol": "Sc_i", "level": "(+3/+2)", "series": ["Capture at the levels of Sc_i in silicon", "Capture at the (+3/+2) level of Sc_i in silicon, alone and with a neighbouring defect", "Capture at the (+3/+2) level of interstitials in silicon", "Capture at the (+3/+2) level of interstitial Sc, in several hosts"], "method": "Every value is calculated by DFT, and not measured, in our plane-wave PAW DFT code. Each is under its method's name: the screened hybrid HSE06; DD-r²SCAN, which is r²SCAN with a share of 1/ε∞ = 0.089 of unscreened exact exchange; the middle-range hybrid HISS; or plain r²SCAN, whose gap is too narrow. The cell has 216 sites, on r²SCAN's lattice, with a shifted 2×2×2 k-mesh and smooth cutoffs centred on 300 eV (HSE06 and HISS) and 330 eV (DD-r²SCAN and r²SCAN). Each charge's start came from a search of many sites, shapes and spins in r²SCAN and HSE06. HSE06 relaxed those starts. To find two states that a downhill path joins, one charge's structure is then given the other charge and relaxed. Each method relaxed both states at those spins, and followed each along the line through the minima, with closed shells kept unpolarised. Lower electronic states were searched for at both minima's structures, and not at the other points. The points take a looser SCF tolerance than the default, which moved a test's energy by under 0.2 meV. Where the carrier leaves its orbital on the defect, the difference of the two curves is extended as a straight line. Levels have Kumagai and Oba's correction (Phys. Rev. B 89, 195205), and count from that method's own band edges. Cross-sections follow Alkauskas, Yan and Van de Walle (Phys. Rev. B 90, 075202), on each method's anharmonic curves. All take HSE06's electron–phonon coupling with the bands within 26 meV of the edge, uncorrected for the cell's charge, and a point charge's Sommerfeld factor at HSE06's harmonic mean mass. That analysis is by our own code. There is no spin–orbit coupling, dispersion term, vibrational entropy or narrowing of the gap by vibrations.", "lab_check": {"result": "This kind missed most of the marks that were set before it was compared with measurements. Only its levels passed. The figures are HSE06's, mostly for Si, Ge and GaN, and no gate oxide or silicon nitride was checked.", "levels": "Passed in HSE06 and DD-r²SCAN, and missed in the other two. 55 of 57 were found, and missed by 0.13 eV on average (10% of the gap), and by up to 0.67. DD-r²SCAN's missed by 0.13, HISS's by 0.18 and r²SCAN's by 0.28. Differences within a host missed by 0.14 eV, which is 90% of their mean size, though those over 0.2 eV had the right sign in 93% of pairs. The only three in oxides (Ga₂O₃ and ZnO) were all about 0.4 eV too shallow (34 to 71% of their depth). HSE06's gaps of GaN and AlN are 8% too narrow, and the other hybrids' 5 to 16% too wide. Oxides' gaps may be further off.", "relaxation_energies": "Missed. 20 were too large by 0.17 eV on average (53% of the measured mean), as an offset and not a factor, and the other hybrids' were larger still. In GaN about 0.07 eV of that comes from how the measured ones are defined. Changes within a host were good to 28%, and those over 0.1 eV had the right sign in 96% of pairs. Ten phonon energies were 37% too low, largely as they leave out the ions beyond the cell.", "light": "Missed. All 16 energies were too low, by 0.45 eV on average (17%; DD-r²SCAN's missed by 12% and HISS's by 11%) and by up to 1.3 in ZnO, though changes over 0.2 eV within a host all had the right sign. Ten widths in GaN were within 11% on average, but their order was unreliable.", "cross_sections": "Missed badly. 30 of 44 got a value. The 16 that release under three times their relaxation energy were off by a median factor of 10, and by up to 10⁵. The other 14 were off by a median factor of about 6,000, and by up to 10¹⁰ or more, nearly all too low, as were all 7 at attractive centres.", "barriers": "Missed. The cross-sections' own had a value for only 11, which missed by 0.02 eV on average, or as much as their size. Of the 16 classical barriers on the curves, 8 were under 0.1 eV, and the rest were 0.12 to 2.3 eV. So a high barrier or a small cross-section here doesn't show that the real capture is slow."}, "known_error": "A random sample, of 69 levels of 25 defects, was repeated in HSE06 in a cell about twice as large, at one k-point. In gaps over 2 eV the levels moved by 0.3% of the gap on average, the relaxation energies by 1.5% of their mean and the barriers by 5% of theirs. In narrower gaps those were 1.3%, 7% and 27%, the last mostly in a few cases. Cross-sections typically moved under twofold, but at worst by over 10⁵ (in Ge). By the later, fuller set of those repeats, about one in nine distances between the minima, and one in seven Huang–Rhys factors, moved by 10% or more. Searching 26 crossings in all coordinates changed their barriers by about 20% of their mean, and lowered 5 by over 0.1 eV. In a small cell, VASP's HSE06 repeated 172 sums of the two relaxation energies to 0.3% of their mean in the wider gaps, and to 0.5% in the narrower. In one more it ended in another electronic state, and was 55% higher. A barrier that rests on an extended curve is rough. Searching 47 defects again, with three times the random moves, found a state that was over 0.1 eV lower at 5 of their 154 stable charges (3%), all in oxides.", "definitions": "Q is the mass-weighted distance along the straight line from the higher charge's minimum (x = 0) to the lower's (x = 1). A charge's relaxation energy is its energy at the other's structure above its own minimum. Its phonon energy is from the cell's curvature along Q about that minimum, and its Huang–Rhys factor counts the phonons in its relaxation. A barrier on the curves is the least classical energy at which the two states meet, with the carrier at its band's edge. Tunnelling or a crossing off the line can make a real activation energy far lower, and a repulsive centre's field adds to it. Marcus's is (released − λ)²/4λ, for the mean relaxation energy λ, where the two are within twofold. A capture is inverted if it releases more than the final charge's relaxation energy. Light's energies are vertical ones, between the level and that band's edge. They're given where they lie in the gap and both charges keep the carrier on the defect, and don't show that it glows. A width is at half height, for a Gaussian. It takes one vibration along the line for all those in the cell, and so is narrower than they would give wherever soft and stiff ones both take part. A cross-section is for direct capture by many phonons alone, into one final structure, and is the coefficient over √(3kT/m), with the density-of-states mass. It leaves out capture through excited or hydrogen-like states, other vibrations, Auger capture and light, so a real one can be far larger. The carrier is taken to be in its band, though many oxides trap holes by themselves. A host's atom between the sites, with an empty site beside it, has sometimes just swung aside by about 1 Å, with its bonds whole. A small v is a vacancy.", "notes_with_values_in_HSE06_unless_they_name_another_method": ["Some of these results are doubtful; see the notes after them."], "band_gap_eV": {"HSE06": 1.14, "DD-r²SCAN": 1.15, "HISS": 1.42, "r²SCAN": 0.77}, "level_above_valence_band_eV": {"HSE06": 0.11, "DD-r²SCAN": 0.07, "HISS": 0.24, "r²SCAN": -0.1}, "distance_between_the_minima_u½Å": {"HSE06": 0.75, "DD-r²SCAN": 0.73, "HISS": 0.74, "r²SCAN": 0.7}, "longest_move_of_an_atom_Å": {"HSE06": 0.04, "DD-r²SCAN": 0.04, "HISS": 0.05, "r²SCAN": 0.04}, "states": [{"charge": 3, "net_spin_μB": 0, "structure_in_HSE06": "One Sc lies between the sites, with 10 Si at 2.53 to 2.81 Å.", "relaxation_energy_eV": {"HSE06": 0.06, "DD-r²SCAN": 0.06, "HISS": 0.06, "r²SCAN": 0.05}, "phonon_energy_meV": {"HSE06": 30, "DD-r²SCAN": 30, "HISS": 31, "r²SCAN": 30}, "Huang_Rhys_factor": {"HSE06": 2.0, "DD-r²SCAN": 2.0, "HISS": 2.0, "r²SCAN": 1.8}}, {"charge": 2, "net_spin_μB": 1, "structure_in_HSE06": "One Sc lies between the sites, with 10 Si at 2.49 to 2.82 Å.", "relaxation_energy_eV": {"HSE06": 0.06, "DD-r²SCAN": 0.06, "HISS": 0.06, "r²SCAN": 0.05}, "phonon_energy_meV": {"HSE06": 30, "DD-r²SCAN": 30, "HISS": 31, "r²SCAN": 30}, "Huang_Rhys_factor": {"HSE06": 2.0, "DD-r²SCAN": 1.9, "HISS": 2.0, "r²SCAN": 1.7}}], "electron_capture": {"reaction": "Sc_i(+3) + e⁻ → Sc_i(+2)", "centre": "attractive", "energy_released_eV": {"HSE06": 1.03, "DD-r²SCAN": 1.08, "HISS": 1.18, "r²SCAN": 0.87}, "barrier_rests_on_an_extended_curve_in": "HSE06, DD-r²SCAN, HISS and r²SCAN", "barrier_on_the_curves_eV": {"HSE06": "over 2.5", "DD-r²SCAN": "over 2.5", "HISS": "over 2.5", "r²SCAN": "over 2.5"}, "Marcus's_barrier_eV": {"HSE06": "over 2.5", "DD-r²SCAN": "over 2.5", "HISS": "over 2.5", "r²SCAN": "over 2.5"}, "emitted_light_eV": {"HSE06": 0.97, "DD-r²SCAN": 1.02, "HISS": 1.12}, "its_width_at_0_K_eV": {"HSE06": 0.1, "DD-r²SCAN": 0.1, "HISS": 0.1}, "absorbed_light_that_frees_the_carrier_eV": {"HSE06": 1.09, "DD-r²SCAN": 1.13, "HISS": 1.24}, "doubts_on_the_cross_section": "In HSE06 the capture releases over three times its relaxation energy, where one vibration gives far too little, and other routes usually take over. An attractive centre often captures much faster through its hydrogen-like states.", "direct_multiphonon_cross_section_at_300_K_cm²": {"HSE06": "under 1e-24", "DD-r²SCAN": "under 1e-24", "HISS": "under 1e-24", "r²SCAN": "under 1e-24"}, "in_HSE06": {"coupling_eV_per_u½Å": 0.027, "coupling_taken_at": "Sc_i(+2)", "Sommerfeld_factor_at_300_K": 22.0}}, "hole_capture": {"reaction": "Sc_i(+2) + h⁺ → Sc_i(+3)", "centre": "repulsive", "energy_released_eV": {"HSE06": 0.11, "DD-r²SCAN": 0.07, "HISS": 0.24, "r²SCAN": -0.1}, "barrier_rests_on_an_extended_curve_in": "r²SCAN", "barrier_on_the_curves_eV": {"HSE06": 0.01, "DD-r²SCAN": 0.0, "HISS": 0.12, "r²SCAN": 0.11}, "Marcus's_barrier_eV": {"HSE06": 0.01, "DD-r²SCAN": 0.0, "HISS": 0.13, "r²SCAN": 0.11}, "emitted_light_eV": {"HSE06": 0.05, "HISS": 0.18}, "its_width_at_0_K_eV": {"HISS": 0.11}, "absorbed_light_that_frees_the_carrier_eV": {"HSE06": 0.17, "DD-r²SCAN": 0.13, "HISS": 0.3}, "doubts_on_the_cross_section": "The coupling along the line is very weak, as it is where symmetry forbids it, so other vibrations, or a band just past the edge, may carry the capture.", "direct_multiphonon_cross_section_at_300_K_cm²": {"HSE06": 4.2e-20, "DD-r²SCAN": 3.8e-20, "HISS": 5.2e-21, "r²SCAN": 9.6e-23}, "its_range_among_the_hybrids_in_decades": 0.9, "in_HSE06": {"coupling_eV_per_u½Å": 0.0012, "coupling_taken_at": "Sc_i(+3)", "Sommerfeld_factor_at_300_K": 0.0025, "coefficient_at_300_K_cm³_per_s": 6.6e-13, "cross_section_cm²": {"150 K": 6.7e-21, "450 K": 9.2e-20}, "its_activation_energy_near_300_K_eV": 0.06}}, "agreement_between_methods": {"the_level_lies": {"in the gap's lower half": "HSE06, DD-r²SCAN and HISS", "outside the gap": "r²SCAN"}, "the_lower_barrier_on_the_curves_is": {"the hole's": "HSE06, DD-r²SCAN, HISS and r²SCAN"}, "the_electron's_capture_is": {"inverted": "HSE06, DD-r²SCAN, HISS and r²SCAN"}, "the_hole's_capture_is": {"inverted": "HSE06, DD-r²SCAN and HISS", "not inverted": "r²SCAN"}, "range_of_λ_among_the_hybrids_as_percent_of_its_mean": 7}, "atoms_in_HSE06": {"orbital_that_takes_the_carrier": "By Löwdin's projections at x = 0.5 and one k-point, which can make like atoms differ, it has 40% on Sc1 (mostly d), 8% on Si10 (mostly p), 8% on Si5 (mostly p) and 8% on Si9 (mostly p), and 6% on the half of the atoms that is furthest from the defect.", "bonds_and_near_distances_that_change_most_Å_from_+3_to_+2": ["Si2–Sc1 2.533 → 2.488", "Si10–Si4 2.466 → 2.425", "Si5–Si1 2.466 → 2.425", "Si9–Si3 2.466 → 2.425", "Si8–Sc1 2.806 → 2.773", "Si6–Sc1 2.806 → 2.773"], "columns": "atom | place at x = 0, in Å from the defect's middle | move to x = 1, in Å | moments at x = 0 and 1, in μB", "nearest_atoms": ["Sc1 | 0.00 0.00 0.00 | 0.00 0.00 0.00 | 0.00 0.35", "Si1 | -1.46 1.46 1.46 | 0.01 0.03 -0.01 | 0.00 0.03", "Si2 | 1.46 1.46 -1.46 | -0.02 -0.02 0.02 | 0.00 0.03", "Si3 | 1.46 -1.46 1.46 | 0.03 0.01 -0.01 | 0.00 0.03", "Si4 | -1.46 -1.46 -1.46 | 0.01 0.01 -0.03 | 0.00 0.03", "Si5 | 0.00 2.81 0.00 | -0.01 0.02 0.01 | 0.00 0.06", "Si6 | -2.81 0.00 0.00 | 0.04 -0.01 0.01 | 0.00 0.03", "Si7 | 0.00 0.00 2.81 | -0.01 -0.01 -0.04 | 0.00 0.03", "Si8 | 0.00 -2.81 0.00 | -0.01 0.04 0.01 | 0.00 0.03", "Si9 | 2.81 0.00 0.00 | 0.02 -0.01 0.01 | 0.00 0.06", "Si10 | 0.00 0.00 -2.81 | -0.01 -0.01 -0.02 | 0.00 0.06", "Si11 | 2.81 2.81 -2.81 | -0.03 -0.03 0.03 | 0.00 0.00"]}, "curves_in_HSE06": {"columns": "x | Q in u½Å | the cell's energy in eV above its own minimum, of Sc_i(+3) | of Sc_i(+2). Brackets mark a point that the curve leaves out, as one charge's electrons are changing their state there or before it, and a dash one that wasn't obtained.", "points": ["-7.00 | -5.22 | 2.586 | –", "-5.05 | -3.77 | 1.388 | –", "-3.24 | -2.42 | 0.589 | –", "-1.53 | -1.14 | 0.135 | (0.163)", "0.00 | 0.00 | 0.000 | 0.059", "0.25 | 0.19 | 0.004 | 0.033", "0.50 | 0.37 | 0.015 | 0.015", "0.75 | 0.56 | 0.034 | 0.004", "1.00 | 0.75 | 0.060 | 0.000", "2.53 | 1.89 | 0.398 | 0.147", "4.08 | 3.04 | 1.062 | 0.615", "5.58 | 4.16 | 2.049 | 1.416", "7.11 | 5.30 | 3.422 | 2.618"]}, "host_crystal": {"primitive_cell_Å": ["0.0000 2.7221 -2.7221", "-2.7221 -2.7221 0.0000", "0.0000 2.7221 2.7221"], "supercell_matrix": [[-3, -6, -3], [-3, 0, 3], [-3, 0, -3]], "nearest_image_Å": 16.3, "means_over_directions_in_HSE06": {"optical_permittivity": 11.22, "static_permittivity": 11.2}, "masses_of_one_band_and_valley_in_HSE06": {"electron": {"density_of_states": 0.32, "harmonic_mean": 0.26}, "hole": {"density_of_states": 0.57, "harmonic_mean": 0.22}}}, "notes_on_the_results": {"notes_with_values_in_HSE06_unless_they_name_another_method": ["In r²SCAN the level lies outside the gap, so one of the two charges would give up its carrier to a band."]}, "run_times": ["HSE06 relaxation and search for lower electronic states in our DFT code, 3 runs (217 atoms): 31 to 36 s each on one H200.", "HSE06 in our DFT code: both charges' relaxations, the points of both curves, and the searches for lower electronic states (217 atoms): 270 s on one H200.", "HSE06 relaxation of the perfect supercell, and band edges in the primitive cell, in our DFT code (216 atoms): 23 s on one H200.", "HSE06 electron–phonon couplings with the band edges in our DFT code (217 atoms): 215 s on one H200.", "DD-r²SCAN in our DFT code: both charges' relaxations, the points of both curves, and the searches for lower electronic states (217 atoms): 363 s on one H100.", "DD-r²SCAN relaxation of the perfect supercell, and band edges in the primitive cell, in our DFT code (216 atoms): 18 s on one H200.", "HISS in our DFT code: both charges' relaxations, the points of both curves, and the searches for lower electronic states (217 atoms): 260 s on one H200.", "HISS relaxation of the perfect supercell, and band edges in the primitive cell, in our DFT code (216 atoms): 29 s on one H100.", "r²SCAN in our DFT code: both charges' relaxations, the points of both curves, and the searches for lower electronic states (217 atoms): 2,009 s on 32 vCPUs (Intel Xeon).", "r²SCAN relaxation of the perfect supercell, and band edges in the primitive cell, in our DFT code (216 atoms): 31 s on 32 vCPUs (AMD EPYC)."]}